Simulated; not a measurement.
{"series": "SiClOCH3*, on the clean faces of conductors", "what_changes": "the face", "about": "These values are gathered from the members' own records, and the series may have further members that aren't given here. A pair of members is compared in the methods that have both. The methods disagree on it if two put it in opposite orders, each by more than any stated margin, and it's otherwise too close to tell if one is within that margin. Signs are counted likewise. A percentage is null where the mean size is within the margin. Agreement between methods doesn't show that they're right.", "quantities": [{"quantity": "the energy of CH4(g) + H2O(g) + SiH4(g) + HCl(g) → SiClOCH3* + 4 H2(g), in eV", "methods_and_checks": ["Plane-wave PAW DFT. rev-vdW-DF2 made the structures and vibrations, from starts that learned potentials proposed, and r²SCAN+rVV10, optB88-vdW and RPBE are single points on those structures. optB88-vdW is close kin to rev-vdW-DF2, so their agreement shows little, and RPBE has no dispersion, so it binds large fragments too weakly. A star marks what is adsorbed. Each fragment is alone in its cell on a clean face, where a film that grows is crowded and rough. Energies are electronic, with no zero-point energy unless they say so. Against 9 binding energies of H, O and small molecules on Ru, Rh and Ir, derived from measurements, the mean absolute error was 0.33 eV (29% of the mean size) in rev-vdW-DF2, 0.49 (43%) in r²SCAN+rVV10, 0.33 (29%) in optB88-vdW and 0.29 (25%) in RPBE. In rev-vdW-DF2, all of them were too strong. RPBE's error is mostly that of NH₃ and two alkanes, which it binds too weakly or not at all. In rev-vdW-DF2, 7 differences between them of over 0.2 eV (0.61 on average) were 25% off, and 100% had the right sign. So rev-vdW-DF2 missed our pass mark (0.2 eV and 25%, with differences under 50% off and 85% right in sign). Trends between faces are barely tested. No measured case had a halogen, a precursor or a large ligand, or was on Mo or a compound."], "members": [{"member": "HfSi(210)", "rev-vdW-DF2": -1.75, "r²SCAN+rVV10": -1.59, "optB88-vdW": -1.82, "RPBE": -0.33}, {"member": "NbSi₂(10-12)", "rev-vdW-DF2": -1.37, "r²SCAN+rVV10": -1.31, "optB88-vdW": -1.41, "RPBE": -0.1}, {"member": "TaSi₂(10-12)", "rev-vdW-DF2": -1.32, "r²SCAN+rVV10": -1.26, "optB88-vdW": -1.3, "RPBE": 0.01}, {"member": "ZrSi₂(021)", "rev-vdW-DF2": -1.47, "r²SCAN+rVV10": -1.51, "optB88-vdW": -1.52, "RPBE": -0.44}], "agreement": {"margin": 0.05, "all methods but RPBE": {"on_each_member's_sign": {"agree": 4, "disagree": 0}, "on_each_pair's_order": {"agree": 5, "disagree": 0, "too_close_to_tell": 1}}, "all methods": {"on_each_member's_sign": {"agree": 3, "disagree": 0, "too_close_to_tell": 1}, "on_each_pair's_order": {"agree": 4, "disagree": 1, "too_close_to_tell": 1}}, "r²SCAN+rVV10 against rev-vdW-DF2": {"on_each_member's_sign": {"agree": 4, "disagree": 0}, "on_each_pair's_order": {"agree": 5, "disagree": 0, "too_close_to_tell": 1}, "mean_difference": 0.06, "mean_absolute_difference_as_percent_of_the_mean_size": 5.4, "mean_absolute_difference_in_changes_between_members_as_percent_of_their_mean_size": 43.2}, "optB88-vdW against rev-vdW-DF2": {"on_each_member's_sign": {"agree": 4, "disagree": 0}, "on_each_pair's_order": {"agree": 5, "disagree": 0, "too_close_to_tell": 1}, "mean_difference": -0.035, "mean_absolute_difference_as_percent_of_the_mean_size": 3.0, "mean_absolute_difference_in_changes_between_members_as_percent_of_their_mean_size": 20.1}, "RPBE against rev-vdW-DF2": {"on_each_member's_sign": {"agree": 3, "disagree": 0, "too_close_to_tell": 1}, "on_each_pair's_order": {"agree": 4, "disagree": 1, "too_close_to_tell": 1}, "mean_difference": 1.26, "mean_absolute_difference_as_percent_of_the_mean_size": 85.4, "mean_absolute_difference_in_changes_between_members_as_percent_of_their_mean_size": 88.5}}}]}